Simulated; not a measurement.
{"title": "Infrared bands before and after a step. Ligand swap with a co-reactant, on α-cristobalite SiO₂(101) with 4.9 single silanols per nm²: first MoCl₅ binds at O–H and loses Cl as HCl; and in this step SiH₄ swaps H for the grafted group's Cl", "sort": "ligand swap with a co-reactant", "process": "Steps of this sort occur in a co-reactant's half-cycle of atomic layer deposition. These molecules and this surface are one of many combinations that were calculated for comparison, and need not be a working process.", "equation": "O–MoCl₄* + SiH₄ → O–MoHCl₃* + SiH₃Cl", "notation": "A star marks what is bound to the surface. The atoms before a grafted atom count the surface's hydrogens that its ligands have taken, and it may be bonded to more.", "surface": "α-cristobalite SiO₂(101) with 4.9 single silanols per nm², carrying the product of O–H* + MoCl₅ → O–MoCl₄* + HCl. Its Mo atom is bonded to one O of the face's own", "molecules": ["MoCl₅, molybdenum pentachloride", "SiH₄, silane"], "series": [{"series": "on α-cristobalite SiO₂(101) with 4.9 single silanols per nm²: first MCl₅ binds at O–H and loses Cl as HCl; and in this step SiH₄ swaps H for the grafted group's Cl", "what_changes": "the central atom M", "here": "Mo"}, {"series": "on α-cristobalite SiO₂(101) with 4.9 single silanols per nm²: first a precursor of Mo binds at O–H and loses Cl as HCl; and in this step SiH₄ swaps H for the grafted group's Cl", "what_changes": "the rest of the precursor", "here": "MoCl₅"}, {"series": "on α-cristobalite SiO₂(101) with 4.9 single silanols per nm²: first MoCl₅ binds at O–H and loses Cl as HCl; and in this step a molecule swaps H for the grafted group's Cl", "what_changes": "the molecule", "here": "SiH₄"}], "method": {"structures": "The slab was cut from the bulk crystal, with two sheets of tetrahedra. Its lowest layers are held at the bulk's places, and their cut bonds are capped with H. Its top was annealed with the learned potential PET-MAD-S 1.6, and r²SCAN+rVV10 then chose among several forms. The cell has r²SCAN+rVV10's own lattice constants. A learned potential (or in a few steps a rule) proposed the step's product, and r²SCAN+rVV10 in our DFT code relaxed it and the surface before the step. Lower forms may exist. The periodic cell is 12.86 by 12.86 Å at 99°, with about 10 Å of vacuum along z. For this record each method relaxed all but the 40 held atoms again, in that same cell, by our quasi-Newton optimiser on VASP's forces, to 0.015 eV/Å unless a doubt says otherwise.", "dft": "Plane-wave PAW DFT in VASP 6.6.1, with a cutoff of 520 eV, the Γ point alone, Gaussian smearing of 0.01 eV, a dipole correction, and no spin unless a note says so. A value is r²SCAN+rVV10's unless it names another method.", "vibrations": "Each method's force constants are from central differences of its forces, at ±0.03 Å, or ±0.015 Å for an H on C, N, O, F or another H. Only the atoms whose positions are listed move: the added and the reacting groups, some other groups whose bond to H the step stretches, shortens or turns, and some of the atoms that hold them. The others are held in place, and atoms that a translation of the slab relates share their constants.", "bands": "A band gathers nearby modes with one assignment, and gives their summed intensity and their mean wavenumber, weighted by the intensities of r²SCAN+rVV10's modes. Another method's modes, and those with every moving H replaced by D, are matched by overlap, and left out where that is poor. Modes under 300 cm⁻¹ aren't given, nor the slab's own, nor most that are dark because like groups move out of phase. A band's coupling is the kinetic energy that the held neighbours would have as free masses, as a share of its own. It's stated from 4%, where the band is less sure, and the band is left out from 8%, or from 30% for a ligand's own motion. Some that are given still lie among the slab's own phonons, and would mix with them.", "assignments": "Our code makes the assignments, by each bond's share of the potential energy and the bends' kinetic energies. Shares are rough for bends, and for bonds in a ring or a bridge, so a name with a share under half is unsure too. “On” lists a group's bonded neighbours, and a dash says nothing of a bond's order. Symmetric and antisymmetric compare a bridge's bonds to like atoms, and otherwise the like bonds of the atom that is named first. A skeletal bend changes the directions of the named atom's bonds to heavy atoms. Its share is scaled down above 1100 cm⁻¹, where such motion is mostly recoil. A group is called hydrogen-bonded if its H points towards a C, N, O or F within 2.2 Å, and weakly so within 2.6 Å. Those limits are 2.3 and 2.9 Å for a heavier chalcogen or halogen, and 1.8 and 2.05 Å for a hydride. A force constant is the Cartesian one between the bond's two atoms, along the bond, and not a valence one.", "intensities": "An intensity is the usual double-harmonic one, per mole of cells, for only the named directions of the field. The normal one is from the slope of the whole cell's dipole, so it includes the slab's screening, and is that for a field in the vacuum. That slope is found from the forces in fields of ±0.1 V/Å in PBEsol, and otherwise from the displacements. No in-plane one is given for a structure with spin, a gap under 0.5 eV or Born charges that failed our checks, where a band that looks weak may be strong for a field along the surface.", "anharmonicity": "“With anharmonicity” is an estimate for stretches of H, which takes each bond as a Morse oscillator whose exponent is from DFT's forces at ±0.06 Å, with one exponent for all of a carbon's H. It's rough for hydrogen-bonded groups."}, "known_errors": ["Against 27 measured bands of groups on oxides and nitrides, mostly as powders or films, r²SCAN+rVV10's wavenumbers (with anharmonicity for stretches of H, and otherwise harmonic) are a median 1.5% off, or 27 cm⁻¹, with 11 too high. 25 are within 6%, and the worst is 9% off. Of 24 differences of 20 cm⁻¹ or more between like bands, 19 have the right sign, and their median error is 60%. 2 more measured bands couldn't be matched with a calculated one. 1 hadn't finished, and couldn't turn the verdict. That missed our marks, which were a median of 2.5%, nine in ten within 6%, four signs in five, and differences to 50%.", "Intensities weren't checked on surfaces. In 21 measured bands of 8 small gases, r²SCAN+rVV10's are a median 18% off, and lie between 0.7 and 1.6 times the measured ones, which are themselves unsure by 10 to 20%.", "On 10 structures, letting one more shell of atoms move moved the bands above 1200 cm⁻¹ by a median of under 0.1% (at most 0.9%), and moved or split the lower ones by a median 0.7% (at most 7.4%). The former's intensities of over 10 km/mol changed by a median of under 1% (at most 87%).", "On 10 structures, a cutoff of 800 eV with finer grids (or on a metal a finer k-mesh and semicore shells) moved the bands above 1200 cm⁻¹ by a median 0.4% (at most 0.9%), and moved or split the lower ones by a median 0.2% (at most 2.1%). The former's intensities of over 10 km/mol changed by a median 3% (at most 25%).", "Wavenumbers are unscaled, and are for this one structure at rest, with its periodic images moving in phase. Overtones, Fermi resonances, line widths, temperature, other conformers and sites, and coupling to groups that are held are all left out."], "doubts": ["Some of these results are doubtful; see the notes after them."], "before_the_step": {"moving_atoms": "MoSi₃H₂O₃Cl₄", "modes_given": "10 of 39", "bands": [{"assignment": "O–H stretch of weakly hydrogen-bonded OH on Si", "at": "O105", "modes": 1, "harmonic_per_cm": {"r²SCAN+rVV10": 3677, "rev-vdW-DF2": 3529, "PBEsol": 3479}, "with_anharmonicity_per_cm": 3467, "harmonic_with_D_per_cm": 2678, "bond_Å": {"r²SCAN+rVV10": 0.968, "rev-vdW-DF2": 0.979, "PBEsol": 0.984}, "force_constant_eV_per_Å2": 46.1, "hydrogen_bond": "2.33 Å from H to Cl"}, {"assignment": "O–H stretch of hydrogen-bonded OH on Si", "at": "O106", "modes": 1, "harmonic_per_cm": {"r²SCAN+rVV10": 3635, "rev-vdW-DF2": 3485, "PBEsol": 3428}, "with_anharmonicity_per_cm": 3418, "harmonic_with_D_per_cm": 2649, "bond_Å": {"r²SCAN+rVV10": 0.969, "rev-vdW-DF2": 0.981, "PBEsol": 0.985}, "force_constant_eV_per_Å2": 45.4, "hydrogen_bond": "2.28 Å from H to Cl"}, {"assignment": "Si–O stretch of OH on Si", "at": "O105 O106", "share_percent": 53, "mixed_with": "motion of the slab's own bonds (21%); bend of OH on Si (18%)", "modes": 2, "harmonic_per_cm": {"r²SCAN+rVV10": 968, "rev-vdW-DF2": 947, "PBEsol": 955}, "range_per_cm": [963, 969], "bond_Å": {"r²SCAN+rVV10": 1.623, "rev-vdW-DF2": 1.637, "PBEsol": 1.633}, "force_constant_eV_per_Å2": 27.1}, {"assignment": "Mo–O stretch of O on Mo and Si", "at": "O98", "share_percent": 40, "mixed_with": "Si–O stretch of O on Mo and Si (34%)", "modes": 1, "harmonic_per_cm": {"r²SCAN+rVV10": 958, "rev-vdW-DF2": 928, "PBEsol": 953}, "bond_Å": {"r²SCAN+rVV10": 1.791, "rev-vdW-DF2": 1.803, "PBEsol": 1.792}, "force_constant_eV_per_Å2": 28.7}, {"assignment": "Si–O stretch of OH on Si", "at": "O105", "share_percent": 44, "mixed_with": "bend of OH on Si (30%); motion of the slab's own bonds (16%)", "modes": 1, "harmonic_per_cm": {"r²SCAN+rVV10": 912, "rev-vdW-DF2": 887, "PBEsol": 903}, "bond_Å": {"r²SCAN+rVV10": 1.624, "rev-vdW-DF2": 1.638, "PBEsol": 1.633}, "force_constant_eV_per_Å2": 27.0}, {"assignment": "bend of OH on Si", "at": "O106", "share_percent": 49, "mixed_with": "Si–O stretch of OH on Si (33%)", "modes": 1, "harmonic_per_cm": {"r²SCAN+rVV10": 897, "rev-vdW-DF2": 877, "PBEsol": 892}}, {"assignment": "torsion of OH on Si", "at": "O106", "modes": 1, "harmonic_per_cm": {"r²SCAN+rVV10": 519, "rev-vdW-DF2": 486, "PBEsol": 528}, "harmonic_with_D_per_cm": 381}, {"assignment": "antisymmetric Mo–Cl stretch of Cl on Mo", "at": "Cl115 Cl116", "modes": 1, "harmonic_per_cm": {"r²SCAN+rVV10": 433, "rev-vdW-DF2": 421, "PBEsol": 435}, "harmonic_with_D_per_cm": 434, "bond_Å": {"r²SCAN+rVV10": 2.246, "rev-vdW-DF2": 2.254, "PBEsol": 2.236}, "force_constant_eV_per_Å2": 14.7}, {"assignment": "symmetric Mo–Cl stretch of Cl on Mo", "at": "Cl114 Cl115 Cl116", "modes": 1, "harmonic_per_cm": {"r²SCAN+rVV10": 401, "rev-vdW-DF2": 391, "PBEsol": 403}, "harmonic_with_D_per_cm": 402, "bond_Å": {"r²SCAN+rVV10": 2.255, "rev-vdW-DF2": 2.262, "PBEsol": 2.244}, "force_constant_eV_per_Å2": 13.9}], "strongest_left_out_for_their_coupling": ["Si–O stretch of O on Mo and Si", "skeletal bend at Mo on four Cl and O"], "agreement": "rev-vdW-DF2's wavenumbers lie a mean 3.3% below r²SCAN+rVV10's, and it agrees on the order of 8 of 8 pairs of bands 20 to 200 cm⁻¹ apart. PBEsol's wavenumbers lie a mean 1.3% below r²SCAN+rVV10's, and it agrees on the order of 8 of 8 pairs of bands 20 to 200 cm⁻¹ apart.", "positions_Å": "Si74 1.21 10.54 11.00; Si81 5.11 12.21 11.52; Si82 1.33 15.44 11.54; O98 1.30 11.22 12.53; H102 4.49 11.80 13.64; O105 4.91 11.37 12.89; O106 0.93 14.82 12.99; H109 1.57 14.34 13.53; Mo112 1.12 11.02 14.30; Cl113 2.69 12.77 14.75; Cl114 -0.40 9.32 14.10; Cl115 2.50 9.65 15.42; Cl116 -0.42 12.27 15.36"}, "after_the_step": {"moving_atoms": "MoSi₃H₃O₃Cl₃", "modes_given": "12 of 39", "bands": [{"assignment": "O–H stretch of weakly hydrogen-bonded OH on Si", "at": "O105 O106", "modes": 2, "harmonic_per_cm": {"r²SCAN+rVV10": 3740, "rev-vdW-DF2": 3602, "PBEsol": 3556}, "range_per_cm": [3719, 3753], "with_anharmonicity_per_cm": 3539, "harmonic_with_D_per_cm": 2725, "bond_Å": {"r²SCAN+rVV10": 0.965, "rev-vdW-DF2": 0.976, "PBEsol": 0.98}, "force_constant_eV_per_Å2": 47.8, "hydrogen_bond": "2.45 Å from H to Cl"}, {"assignment": "Mo–H stretch of MoH on three Cl and O", "at": "Mo112", "modes": 1, "harmonic_per_cm": {"r²SCAN+rVV10": 1993, "rev-vdW-DF2": 1928, "PBEsol": 1958}, "with_anharmonicity_per_cm": 1928, "harmonic_with_D_per_cm": 1418, "normal_intensity_km_per_mol": {"r²SCAN+rVV10": 4.9, "rev-vdW-DF2": 4.1, "PBEsol": 3.8}, "bond_Å": {"r²SCAN+rVV10": 1.663, "rev-vdW-DF2": 1.677, "PBEsol": 1.668}, "force_constant_eV_per_Å2": 15.3}, {"assignment": "Mo–O stretch of O on Mo and Si", "at": "O98", "share_percent": 52, "mixed_with": "Si–O stretch of O on Mo and Si (42%)", "modes": 1, "harmonic_per_cm": {"r²SCAN+rVV10": 1020, "rev-vdW-DF2": 986, "PBEsol": 997}, "harmonic_with_D_per_cm": 1015, "bond_Å": {"r²SCAN+rVV10": 1.787, "rev-vdW-DF2": 1.796, "PBEsol": 1.787}, "force_constant_eV_per_Å2": 32.0}, {"assignment": "Si–O stretch of OH on Si", "at": "O105 O106", "share_percent": 77, "mixed_with": "motion of the slab's own bonds (17%)", "modes": 2, "harmonic_per_cm": {"r²SCAN+rVV10": 959, "rev-vdW-DF2": 931, "PBEsol": 937}, "range_per_cm": [951, 965], "harmonic_with_D_per_cm": 937, "bond_Å": {"r²SCAN+rVV10": 1.621, "rev-vdW-DF2": 1.635, "PBEsol": 1.631}, "force_constant_eV_per_Å2": 27.5}, {"assignment": "bend of OH on Si", "at": "O105 O106", "share_percent": 70, "modes": 2, "harmonic_per_cm": {"r²SCAN+rVV10": 868, "rev-vdW-DF2": 854, "PBEsol": 860}, "range_per_cm": [854, 875]}, {"assignment": "bend of MoH on three Cl and O", "at": "Mo112", "modes": 1, "harmonic_per_cm": {"r²SCAN+rVV10": 841, "rev-vdW-DF2": 816, "PBEsol": 802}, "harmonic_with_D_per_cm": 601, "normal_intensity_km_per_mol": {"r²SCAN+rVV10": 0.3, "rev-vdW-DF2": 0.1, "PBEsol": 0.0}}, {"assignment": "torsion of OH on Si", "at": "O106", "modes": 1, "harmonic_per_cm": {"r²SCAN+rVV10": 430, "rev-vdW-DF2": 414, "PBEsol": 477}, "harmonic_with_D_per_cm": 305, "normal_intensity_km_per_mol": {"r²SCAN+rVV10": 1.7, "rev-vdW-DF2": 2.9, "PBEsol": 2.7}}, {"assignment": "antisymmetric Mo–Cl stretch of Cl on Mo", "at": "Cl115 Cl116", "coupling_percent": 4, "modes": 1, "harmonic_per_cm": {"r²SCAN+rVV10": 411, "rev-vdW-DF2": 402, "PBEsol": 423}, "harmonic_with_D_per_cm": 409, "normal_intensity_km_per_mol": {"r²SCAN+rVV10": 0.6, "rev-vdW-DF2": 0.0, "PBEsol": 0.0}, "bond_Å": {"r²SCAN+rVV10": 2.281, "rev-vdW-DF2": 2.285, "PBEsol": 2.263}, "force_constant_eV_per_Å2": 12.2}, {"assignment": "antisymmetric Mo–Cl stretch of Cl on Mo", "at": "Cl113", "coupling_percent": 8, "modes": 1, "harmonic_per_cm": {"r²SCAN+rVV10": 332, "rev-vdW-DF2": 325, "PBEsol": 334}, "normal_intensity_km_per_mol": {"r²SCAN+rVV10": 0.0, "rev-vdW-DF2": 0.0, "PBEsol": 0.0}, "bond_Å": {"r²SCAN+rVV10": 2.311, "rev-vdW-DF2": 2.318, "PBEsol": 2.305}, "force_constant_eV_per_Å2": 11.7}], "strongest_left_out_for_their_coupling": ["Si–O stretch of O on Mo and Si", "symmetric Mo–Cl stretch of Cl on Mo"], "agreement": "rev-vdW-DF2's wavenumbers lie a mean 2.9% below r²SCAN+rVV10's, and it agrees on the order of 8 of 8 pairs of bands 20 to 200 cm⁻¹ apart. PBEsol's wavenumbers lie a mean 0.3% below r²SCAN+rVV10's, and it agrees on the order of 8 of 8 pairs of bands 20 to 200 cm⁻¹ apart.", "positions_Å": "Si74 1.19 10.52 11.04; Si81 5.13 12.26 11.52; Si82 1.36 15.49 11.55; O98 1.17 11.05 12.63; H102 4.72 11.84 13.71; O105 4.95 11.40 12.88; O106 1.00 14.86 13.00; H109 1.69 14.56 13.61; Mo112 1.43 11.33 14.37; Cl113 2.91 13.02 14.96; Cl115 2.98 9.79 15.03; Cl116 -0.31 12.62 15.10; H118 0.56 10.30 15.35"}, "difference_spectrum": {"about": "r²SCAN+rVV10's harmonic spectrum of the moving groups alone, after the step less before, for a field along the normal, with Gaussian lines 20 cm⁻¹ wide at half height. These are its largest peaks above 1080 cm⁻¹ that come from the bands given, each as the km/mol of one line of the same height. A band that only shifts makes a loss beside a gain, though one of the two can be too low or too weak to be listed. Gases aren't included. Nor are any groups that were held, whose intensities can change by as much or more, as an adsorbate screens or turns them.", "peaks": [{"per_cm": 3753, "mostly": "O–H stretch of weakly hydrogen-bonded OH on Si"}, {"per_cm": 3719, "mostly": "O–H stretch of weakly hydrogen-bonded OH on Si"}, {"per_cm": 3677, "mostly": "O–H stretch of weakly hydrogen-bonded OH on Si"}, {"per_cm": 3635, "mostly": "O–H stretch of hydrogen-bonded OH on Si"}, {"per_cm": 1993, "gain": 4.9, "mostly": "Mo–H stretch of MoH on three Cl and O"}], "held_groups": "By PBEsol's forces in fields of ±0.1 V/Å, and with each bond as a local mode, the held bonds' stretches' summed normal intensity goes from 46 to 57 km/mol for 5 O–H."}, "notes": ["The runs before the step had spin. They started from the moments of our DFT code's search for the lowest electronic state, and r²SCAN+rVV10's held the total moment at 1 μB. No other state was tried in VASP.", "The runs after the step had spin. They started from the moments of our DFT code's search for the lowest electronic state, and r²SCAN+rVV10's held the total moment at 1 μB. No other state was tried in VASP.", "Each run's warm-up is at the atoms' fixed density, where VASP warns that the stress and forces aren't correct. Those forces aren't used."], "notes_on_the_results": {"doubts": ["r²SCAN+rVV10's force constants after the step are noisy, as two that should be equal differ by 0.6 eV/Å²."]}, "run_times": ["r²SCAN+rVV10 relaxation in VASP, after a rough warm-up in PBEsol, 2 runs (116 atoms): 1,636 to 2,527 s each on 32 vCPUs (AMD EPYC).", "r²SCAN+rVV10 force constants and dipole derivatives by finite differences in VASP, after a rough warm-up in PBEsol, 12 runs (116 atoms): 2,128 to 17,091 s each on 32 vCPUs (AMD EPYC).", "rev-vdW-DF2 relaxation in VASP, after a rough warm-up in PBEsol, 2 runs (116 atoms): 2,029 to 3,365 s each on 16 vCPUs (AMD EPYC).", "rev-vdW-DF2 force constants and dipole derivatives by finite differences in VASP, after a rough warm-up in PBEsol, 9 runs (116 atoms): 2,133 to 11,920 s each on 16 vCPUs (AMD EPYC).", "PBEsol relaxation in VASP, after a rough warm-up in PBEsol, 2 runs (116 atoms): 2,608 to 2,756 s each on 16 vCPUs (AMD EPYC).", "PBEsol force constants and dipole derivatives by finite differences in VASP, after a rough warm-up in PBEsol, 9 runs (116 atoms): 1,191 to 8,135 s each on 16 vCPUs (AMD EPYC, Intel Xeon).", "PBEsol forces in two fields along the normal in VASP, after a rough warm-up in PBEsol, 2 runs (116 atoms): 891 to 991 s each on 16 vCPUs (Intel Xeon)."]}